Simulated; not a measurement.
{"formula": "Ti2MnRh2CuAl2", "space_group": "P-4m2", "property": "optical response and colour of a metal", "method": {"name": "r²SCAN", "program": "dft", "known_error": "In our tests on 21 metals, its reflectance near 633 nm missed the measured one by 4 percentage points in the median, but by 19 to 28 in copper, TiN and AuAl₂, and in an earlier test by 38 in VN."}, "notes": ["The spectrum is that of independent particles, without local fields or spin–orbit coupling. The free electrons' damping isn't calculated, but taken as 0.1 eV. The transitions between bands are smeared by 0.1 eV, and their lifetimes, which would smooth peaks and dips, are left out.", "A reflectance is a flat surface's at normal incidence, and the colour is that of its mirror reflection in daylight. They and ε are means over polarisations. The film is free-standing and has that mean ε, and the sunlight is AM1.5G. The sphere is far smaller than the wavelength, and a value for a range is a mean over photon energy.", "The lowest plasmon is taken as the first energy at which ε₁ rises through zero with an ε₂ under 2, or under 5 if that zero is sharp. The strongest peak of energy loss can lie far higher. Over 8 eV ε₁ often grazes zero, so the plasmon can be many eV wide, and another zero could have counted. Its energy hasn't been tested against measurement."], "values": {"unscreened_plasma_energy_of_free_electrons_eV": 3.21, "least_unscreened_plasma_energy_over_polarisations_eV": 2.97, "polarisation_of_plasmon_and_onset": "across c", "lowest_plasmon_eV": 17.04, "interband_onset_eV": null, "reflectance_percent": {"450 nm": 54, "550 nm": 55, "633 nm": 54, "650 nm": 53}, "permittivity_at_633_nm": {"ε1": 13, "ε2": 27}, "interband_ε2": {"0.5 eV": 37, "0.75 eV": 24, "1 eV": 20, "1.25 eV": 22, "1.5 eV": 22, "2 eV": 28, "3 eV": 20, "5 eV": 11}, "colour_CIELAB": {"L*": 79, "a*": 1, "b*": 2, "C*": 2}, "sunlight_absorbed_by_an_opaque_piece_percent": 47, "daylight_through_a_10_nm_film_percent": 17, "width_of_hyperbolic_range_eV": 0.0, "absorption_of_a_small_sphere_in_water_um2_per_um3": {"400 to 700 nm": 10, "700 to 1350 nm": 3.8}, "mean_interband_ε2_from_800_to_2500_nm": 24}, "structure": {"cell": {"a": 4.218, "c": 6.058}, "sites": [["Ti", "2g", 0, 0.5, 0.2383], ["Mn", "1a", 0, 0, 0], ["Rh", "1b", 0.5, 0.5, 0], ["Rh", "1d", 0, 0, 0.5], ["Cu", "1c", 0.5, 0.5, 0.5], ["Al", "2g", 0, 0.5, 0.7526]], "relaxed_in": "r²SCAN", "starting_structure": "a calculated one from the Open Quantum Materials Database"}, "ground_state": {"method": "r²SCAN", "program": "dft", "energy_above_hull_meV_per_atom": 0, "magnetic_order": "none"}, "notes_on_the_results": {"notes": ["The free electrons' plasma energy is 3.21 eV (3.3 across c and 3.0 along c). The plasmon is given for light polarised across c, where the crystal conducts best. That polarisation's ε₁ first rises through zero at 0.73 eV, but with an ε₂ of 27 that is too damped to count as a plasmon. The lowest zero that is sharp, or has little loss, is the plasmon at 17.04 eV.", "Up to 8 eV, the mean ε₂ of the transitions between bands has a local peak of 29 at 2.0 eV. For light polarised across c, the ε₂ of the transitions between bands is already over 1 at 0.3 eV, the lowest energy that is looked at, so no onset is given. A clear window, in which it stays under 1 just above the plasmon, is looked for only where the plasmon lies under 5 eV.", "At 633 nm, depending on the polarisation, it reflects 55% across c and 53% along c, a contrast of 2 points.", "The absorption of a small sphere of it in water has no strong, clear peak between 0.5 and 5 eV, but rises to 47 μm² per μm³ by 5 eV. The sphere's plasmon needs ε₁ near −3.5 and a small ε₂.", "From 0.40 eV to 0.62 eV, ε₁ is negative for one polarisation and positive for another, and that is the widest of several such stretches. But to count as hyperbolic it has to be larger in size than ε₂ in both, and no such range is 0.05 eV wide. Within that stretch it comes nearest at 0.47 eV, where ε is −10 + 43i across c and 10 + 47i along c."]}, "run_times": {"this_property": ["r²SCAN single point with independent-particle optics (8 atoms, 500 k-points, 60 empty bands, k·p interpolation between the k-points): 13 min on 4 vCPUs (AMD EPYC)."]}}